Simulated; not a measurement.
{"formula": "Sr2Pd6SnAs", "space_group": "R-3m", "property": "optical response and colour of a metal", "method": {"name": "r²SCAN", "program": "dft", "known_error": "In our tests on 21 metals, its reflectance near 633 nm missed the measured one by 4 percentage points in the median, but by 19 to 28 in copper, TiN and AuAl₂, and in an earlier test by 38 in VN."}, "notes": ["The spectrum is that of independent particles, without local fields or spin–orbit coupling. The free electrons' damping isn't calculated, but taken as 0.1 eV. The transitions between bands are smeared by 0.1 eV, and their lifetimes, which would smooth peaks and dips, are left out.", "A reflectance is a flat surface's at normal incidence, and the colour is that of its mirror reflection in daylight. They and ε are means over polarisations. The film is free-standing and has that mean ε, and the sunlight is AM1.5G. The sphere is far smaller than the wavelength, and a value for a range is a mean over photon energy.", "The lowest plasmon is taken as the first energy at which ε₁ rises through zero with an ε₂ under 2, or under 5 if that zero is sharp. The strongest peak of energy loss can lie far higher. Over 8 eV ε₁ often grazes zero, so the plasmon can be many eV wide, and another zero could have counted. Its energy hasn't been tested against measurement."], "structure": {"cell": {"a": 6.639, "c": 17.549}, "sites": [["Sr", "6c", 0, 0, 0.2776], ["Pd", "18h", 0.139, 0.861, 0.1166], ["Sn", "3a", 0, 0, 0], ["As", "3b", 0, 0, 0.5]], "relaxed_in": "r²SCAN", "starting_structure": "a calculated one from the Alexandria database"}, "values": {"unscreened_plasma_energy_of_free_electrons_eV": 3.16, "least_unscreened_plasma_energy_over_polarisations_eV": 2.42, "polarisation_of_plasmon_and_onset": "across c", "lowest_plasmon_eV": 9.92, "interband_onset_eV": null, "reflectance_percent": {"450 nm": 48, "550 nm": 50, "633 nm": 52, "650 nm": 52}, "permittivity_at_633_nm": {"ε1": -0.23, "ε2": 17}, "interband_ε2": {"0.5 eV": 50, "0.75 eV": 37, "1 eV": 23, "1.25 eV": 14, "1.5 eV": 15, "2 eV": 16, "3 eV": 9.2, "5 eV": 4.0}, "plasmonic_quality_−ε1/ε2_at_633_nm": 0.01, "colour_CIELAB": {"L*": 76, "a*": 0, "b*": 1, "C*": 1}, "sunlight_absorbed_by_an_opaque_piece_percent": 47, "daylight_through_a_10_nm_film_percent": 30, "width_of_hyperbolic_range_eV": 0.0, "absorption_of_a_small_sphere_in_water_um2_per_um3": {"400 to 700 nm": 22, "700 to 1350 nm": 7.5}, "mean_interband_ε2_from_800_to_2500_nm": 26}, "ground_state": {"method": "r²SCAN", "program": "dft", "energy_above_hull_meV_per_atom": 87, "magnetic_order": "none"}, "notes_on_the_results": {"notes": ["The free electrons' plasma energy is 3.16 eV (3.5 across c and 2.4 along c). The plasmon is given for light polarised across c, where the crystal conducts best. That polarisation's ε₁ first rises through zero at 1.40 eV, but with an ε₂ of 15 that is too damped to count as a plasmon. The lowest zero that is sharp, or has little loss, is the plasmon at 9.92 eV.", "Up to 8 eV, the mean ε₂ of the transitions between bands has local peaks of 51 at 0.6 eV and 5.1 at 6.1 eV. For light polarised across c, the ε₂ of the transitions between bands is already over 1 at 0.3 eV, the lowest energy that is looked at, so no onset is given. A clear window, in which it stays under 1 just above the plasmon, is looked for only where the plasmon lies under 5 eV.", "At 633 nm, by axis, ε is −2.4 + 15i across c and 4.1 + 21i along c.", "Between 0.5 and 5 eV, a small sphere of it in water absorbs with its most prominent peak at 3.60 eV, where its cross-section for each volume is 69 μm² per μm³ and ε is −1.7 + 4.5i for the polarisation that absorbs most. The sphere's plasmon needs ε₁ near −3.5 and a small ε₂.", "From 1.67 eV to 2.36 eV, ε₁ is negative for one polarisation and positive for another, and that is the widest of several such stretches. But to count as hyperbolic it has to be larger in size than ε₂ in both, and no such range is 0.05 eV wide. Within that stretch it comes nearest at 1.98 eV, where ε is −2.4 + 14i across c and 3.4 + 21i along c."]}, "run_times": {"this_property": ["r²SCAN single point with independent-particle optics (10 atoms, 320 k-points, 184 bands, k·p interpolation between the k-points): 3.3 min on 4 vCPUs (Intel Xeon)."]}}